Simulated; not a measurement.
{"formula": "BaSn2O3", "space_group": "C2/c", "property": "point defect", "of": {"defect": "Ba vacancy"}, "method": {"name": "r²SCAN supercell at one k-point, searched from several starting structures in PBEsol, corrected for its size, and set against HSE06's band edges", "program": "VASP 6.6.1, with our DFT code for the band edges and the permittivity, and pydefect 0.10.1 for the correction"}, "notes": ["Charges from +2 to −2 were calculated, in a supercell of 48 atoms whose images lie 10.2 Å apart. There, at one mean-value k-point, away from Γ, VASP relaxed 33 defect structures with PBEsol, and then, with r²SCAN, the best at each charge that the defect held. A relaxation stops, often at its first step in the second functional, once it is predicted to gain under 4 meV more in the first or 8 meV in the second, and that gain is counted. One that runs out of steps may have up to 50 meV left. The size correction (after Kumagai and Oba) uses a static permittivity of 11 to 32 by axis.", "The remaining notes are on the crystal's structure and ground state.", "The gap in r²SCAN is typically 20 to 30% too narrow, by our tests."], "caution": "Some of these results are doubtful; see the notes after them.", "values": {"stable_charges": null, "transition_levels": null, "formation_energy_with_fermi_level_at_valence_band_top_eV": null, "formation_energy_with_fermi_level_in_mid_gap_eV": null}, "structure": {"cell": {"a": 5.69, "b": 10.822, "c": 8.15, "beta": 90.79}, "sites": [["Ba", "4e", 0, 0.0126, 0.25], ["Sn", "8f", 0.0063, 0.3238, 0.5065], ["O", "4e", 0, 0.6283, 0.25], ["O", "8f", 0.1341, 0.1419, 0.5191]], "relaxed_in": "r²SCAN", "starting_structure": "a calculated one from the Open Quantum Materials Database"}, "ground_state": {"method": "r²SCAN", "program": "our DFT code", "energy_above_hull_meV_per_atom": 83, "magnetic_order": "none"}, "notes_on_the_results": {"notes": ["The band edges are HSE06's, by our DFT code, 1.7 eV apart. Aligned by the mean electrostatic potential, HSE06's valence-band top lies 0.21 eV below r²SCAN's, and its conduction-band bottom 0.16 eV above r²SCAN's, whose gap is 1.36 eV with the supercell's settings. These values leave out spin–orbit coupling, which hardly changes the ground state's gap. Unless it is said below, a deep level stays put while those edges move, so its depth changes by that edge's shift.", "The defect's levels aren't settled, since at a charge of −1 the whole cell rearranged. Started from the same rearrangement, the perfect supercell gains nothing that matters in PBEsol, so the rearrangement is the defect's own, and reaches too far for this cell.", "The study goes on without counting those runs of the defect, so none of the numbers below is settled. That leaves no calculated state at a charge of −1, though one there may be stable. It may lie far lower, so any formation energy below may be far too high, and any charge beyond those that were calculated is a guess. As the Fermi level rises through the gap, the defect's charge goes from 0 to −1, then −2. (0/−1) isn't settled: at a charge of 0, a further hole may well be held like the one before it, but this method can't show by how much. (−1/−2) isn't settled: at a charge of −1, a state that holds its hole may be missing. It isn't known whether the defect can turn positive.", "At a charge of −2, its 6 nearest O (at first 2.64 to 3.11 Å away) move by 0.1 to 0.5 Å outwards.", "Formation energy, not settled: 1.54 eV with the Fermi level in mid-gap (3.07 eV or less at the valence-band top and −0.19 eV at the conduction-band bottom), under the conditions of growth that favour the defect most, with a chemical potential, counted from the element at 0 K, of −3.90 eV for Ba, in equilibrium with elemental Sn, solid BaSnO₃ from the Materials Project and solid SnO₂ from the Materials Project. Under the conditions that favour it least, it costs 1.07 eV more. Where the energy is below zero, the defect would form until it had moved the Fermi level. These energies put the crystal 83 meV per atom above its competing phases of other formulas, so it is taken as level with them, which narrows the chemical potentials' range or fixes them.", "At a charge of +2 and −1 at least one starting structure didn't settle, or rearranged the whole cell, and is left out. At a charge of 0 or above, the vacancy's holes can bond the anions around it in many ways. So further starting structures brought those anions together, or moved one towards the empty site. The most promising new structures, if any, were also relaxed in r²SCAN, and count where it finds them clearly lower. A still lower one isn't ruled out.", "These further numbers aren't settled. A state at a charge of −1 isn't counted, since the whole cell rearranged. If it is counted, then by r²SCAN's own states, at +2, +1, 0, −1 and −2, (0/−1) lies 2.20 eV inside the valence band, (−1/−2) lies 0.67 eV inside the valence band and the uncounted state at a charge of −1 misses being stable by 0.67 eV. A carrier in a wide orbital is counted from its band edge there, and moves with it from r²SCAN to HSE06. The energy of so spread a hole depends on the cell. At its one k-point, the perfect crystal's highest filled level lies 0.11 eV below the valence-band top.", "The remaining notes are on the crystal's structure and ground state.", "The crystal's relaxation began in space group P-1 with 12 atoms in the primitive cell, and ended within 0.03 Å of the higher symmetry of space group C2/c."], "on_the_method": {"known_error": "This sort of defect wasn't checked systematically, but donors' levels deeper than 0.1 eV were 0.4 eV from measured ones on average, and anion vacancies' 0.6 eV; formation energies were 0.5 eV off for Schottky and Frenkel pairs, nearly all in halides, and a like calculation of neutral oxygen vacancies was 0.8 eV off."}}, "run_times": {"this_property": ["Our DFT code, r²SCAN single point (12 atoms, 48 k-points): 12 s on 4 vCPUs (AMD EPYC).", "Our DFT code, r²SCAN single point (12 atoms, 168 k-points): 12 s on 16 vCPUs (AMD EPYC).", "Our DFT code, HSE06 single point with band energies (12 atoms, 75 k-points, bands at 6 k-points): 6.8 min on 16 vCPUs (AMD EPYC).", "Our DFT code, r²SCAN single point with band energies (12 atoms, 80 k-points, bands at 4 k-points): 19 s on 4 vCPUs (AMD EPYC).", "Our DFT code, r²SCAN DFPT Γ-point phonons, permittivity and Born charges with their ground state (12 atoms, 75 k-points, further k-points of its own for the field's response): 69 s on 16 vCPUs (AMD EPYC).", "Our DFT code, r²SCAN DFPT Γ-point phonons with their ground state (12 atoms, 252 k-points): 1.8 min on 16 vCPUs (AMD EPYC).", "pydefect, finite-size charge corrections, 25 runs: 2 to 4 s each on 4 vCPUs, summing to 70 s.", "Its runs, timed or not, include those on the perfect crystal, and any on an element, but not those behind its hull of competing phases."]}}